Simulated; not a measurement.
{"formula": "C12H36AlCl3O6S6", "space_group": "R-3", "property": "refractive index and optical absorption", "method": {"name": "r²SCAN+rVV10 by independent particles, moved to HSE06's gap, without excitons, local fields, phonons or spin–orbit coupling", "program": "dft", "known_error": "In our tests on three crystals of molecules or rare-gas atoms the refractive index was 6 to 9% too high, partly because their relaxed cells are denser than the measured ones."}, "notes": ["The onsets rest on HSE06's gap, which is too narrow in such crystals, and leave out excitons, which lower a real edge and so take back much of that error, or reverse it. In our two tests, that gap lay 0.3 and 0.4 eV above the measured edge of absorption.", "Coordinates of k are in the reciprocal axes of the conventional cell.", "The remaining notes are on the crystal's structure and ground state.", "In a crystal of molecules, the gap in r²SCAN+rVV10 was typically 35 to 45% narrower than by G₀W₀ in our tests."], "caution": "Some of these results are doubtful; see the notes after them.", "structure": {"cell": {"a": 10.4, "c": 20.946}, "sites": [["Al", "3a", 0, 0, 0], ["H", "18f", 0.0376, 0.4147, 0.4794], ["H", "18f", 0.0449, 0.6119, 0.9597], ["H", "18f", 0.0164, 0.2052, 0.1831], ["H", "18f", 0.0198, 0.7714, 0.6803], ["H", "18f", 0.0438, 0.1871, 0.3915], ["H", "18f", 0.0381, 0.775, 0.4948], ["C", "18f", 0.0121, 0.2622, 0.3691], ["C", "18f", 0.0255, 0.2955, 0.153], ["O", "18f", 0.0327, 0.8687, 0.9491], ["S", "18f", 0.0532, 0.48, 0.7439], ["Cl", "3b", 0, 0, 0.5], ["Cl", "6c", 0, 0, 0.2502]], "relaxed_in": "r²SCAN+rVV10", "starting_structure": "a measured one from the Crystallography Open Database"}, "values": {"refractive_index_at_long_wavelengths": 1.65, "electronic_permittivity": 2.71, "refractive_index_at_589_nm": 1.67, "refractive_index_at_589_nm_by_polarisation": {"across c": 1.66, "along c": 1.68}, "birefringence_at_long_wavelengths": 0.014, "birefringence_at_589_nm": 0.015, "abbe_number": 50, "onset_of_direct_absorption_at_1_per_μm_eV": 5.63, "onset_above_band_gap_eV": 0.17, "onset_of_direct_absorption_at_10_per_μm_eV": 6.51, "direct_absorption_at_589_nm_per_μm": 0, "efficiency_of_an_ideal_solar_cell_0.5_μm_thick_by_direct_absorption_percent": 0.0}, "ground_state": {"method": "r²SCAN+rVV10", "program": "dft", "energy_above_hull_meV_per_atom": 134, "magnetic_order": "none"}, "notes_on_the_results": {"notes": ["Every transition is moved up by 1.04 eV, which makes the least direct gap 5.48 eV, as in HSE06. That is also its band gap, to within 0.02 eV.", "The transition across r²SCAN+rVV10's least direct gap, at the zone-boundary point k = (0, 0.5, 1), is weak: its Kane energy 2|p|²/m is 0.02 eV, as a mean over polarisations. That is summed over the 2 transitions within about 0.03 eV of the lowest. The first transition at that point whose mean Kane energy is 1 eV or more lies 2.11 eV higher.", "Some polarisation reaches 1 per μm at 5.62 eV, but from 5.81 to 6.04 eV none does, and only at 6.08 eV do they all. By axis, it is first reached at 5.62 eV across c and 6.08 eV along c. In between, the strongest absorption falls back to 0.01 per μm, at 5.98 eV.", "Up to 12 eV, the mean ε₂, smoothed by 0.1 eV, has peaks of 0.57 at 6.6 eV, 2.6 at 8.2 eV, 2.9 at 10.4 eV and 3.2 at 11.3 eV.", "A weaker band lies below the main absorption, and the onset at 1 per μm may be either's."]}, "run_times": {"this_property": ["HSE06 single point with band energies (64 atoms, 9 k-points, bands at 3 k-points): 71 s on 16 vCPUs (Intel Xeon).", "r²SCAN+rVV10 single point with independent-particle optics (64 atoms, 3×3×3 k-mesh, 247 bands, k·p interpolation between the k-points): 29 s on 16 vCPUs (AMD EPYC).", "r²SCAN+rVV10 single point with independent-particle optics (64 atoms, 3×3×3 k-mesh, 1 k-point for the optics, 98 empty bands): 16 s on 16 vCPUs (AMD EPYC).", "Together these used 31 vCPU-minutes."]}}